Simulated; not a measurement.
{"formula": "Sr3Mg2Cu4", "space_group": "C2/m", "property": "optical response and colour of a metal", "method": {"name": "r²SCAN", "program": "dft", "known_error": "In our tests on 21 metals, its reflectance near 633 nm missed the measured one by 4 percentage points in the median, but by 19 to 28 in copper, TiN and AuAl₂, and in an earlier test by 38 in VN."}, "notes": ["The spectrum is that of independent particles, without local fields or spin–orbit coupling. The free electrons' damping isn't calculated, but taken as 0.1 eV. The transitions between bands are smeared by 0.1 eV, and their lifetimes, which would smooth peaks and dips, are left out.", "A reflectance is a flat surface's at normal incidence, and the colour is that of its mirror reflection in daylight. They and ε are means over polarisations. The film is free-standing and has that mean ε, and the sunlight is AM1.5G. The sphere is far smaller than the wavelength, and a value for a range is a mean over photon energy.", "r²SCAN puts the filled d bands of Cu too high, so any transitions from them begin too low, in a true metal by some tenths of an eV.", "The lowest plasmon is taken as the first energy at which ε₁ rises through zero with an ε₂ under 2, or under 5 if that zero is sharp. The strongest peak of energy loss can lie far higher. Over 8 eV ε₁ often grazes zero, so the plasmon can be many eV wide, and another zero could have counted. Its energy hasn't been tested against measurement."], "structure": {"cell": {"a": 11.27, "b": 4.371, "c": 9.169, "beta": 98.98}, "sites": [["Sr", "2a", 0, 0, 0], ["Sr", "4i", 0.3733, 0, 0.622], ["Mg", "4i", 0.3239, 0, 0.2183], ["Cu", "4i", 0.0774, 0, 0.6206], ["Cu", "4i", 0.2616, 0, 0.932]], "relaxed_in": "r²SCAN", "starting_structure": "a calculated one from the Alexandria database"}, "values": {"unscreened_plasma_energy_of_free_electrons_eV": 4.1, "least_unscreened_plasma_energy_over_polarisations_eV": 2.74, "polarisation_of_plasmon_and_onset": "in the direction in which the crystal conducts best", "lowest_plasmon_eV": 8.14, "interband_onset_eV": null, "reflectance_percent": {"450 nm": 61, "550 nm": 70, "633 nm": 72, "650 nm": 72}, "permittivity_at_633_nm": {"ε1": -11, "ε2": 8.4}, "interband_ε2": {"0.5 eV": 104, "0.75 eV": 50, "1 eV": 28, "1.25 eV": 17, "1.5 eV": 13, "2 eV": 7.7, "3 eV": 3.9, "5 eV": 2.7}, "plasmonic_quality_−ε1/ε2_at_633_nm": 1.3, "colour_CIELAB": {"L*": 87, "a*": -2, "b*": 8, "C*": 8}, "sunlight_absorbed_by_an_opaque_piece_percent": 28, "daylight_through_a_10_nm_film_percent": 46, "width_of_hyperbolic_range_eV": 0.0, "absorption_of_a_small_sphere_in_water_um2_per_um3": {"400 to 700 nm": 37, "700 to 1350 nm": 4.8}, "mean_interband_ε2_from_800_to_2500_nm": 36}, "ground_state": {"method": "r²SCAN", "program": "dft", "energy_above_hull_meV_per_atom": 64, "magnetic_order": "none"}, "notes_on_the_results": {"notes": ["The free electrons' plasma energy is 4.10 eV (4.9 along b, 4.3 at 21° from c and 2.7 at 12° from a). The plasmon is given for light polarised in the direction in which the crystal conducts best. With the transitions between bands, the lowest plasmon lies at 8.14 eV, where that polarisation's ε₁ rises through zero and ε₂, with the free electrons' part, is 1.1.", "For light polarised in the direction in which the crystal conducts best, the ε₂ of the transitions between bands is already over 1 at 0.3 eV, the lowest energy that is looked at, so no onset is given. A clear window, in which it stays under 1 just above the plasmon, is looked for only where the plasmon lies under 5 eV.", "At 633 nm, by axis, ε is −15 + 7.1i at 33° from c, −14 + 6.4i along b and −3.8 + 12i at 24° from a. Depending on the polarisation, the reflectance runs from 53 to 82%, a contrast of 29 points.", "The absorption of a small sphere of it in water has no strong, clear peak between 0.5 and 5 eV, but rises to 121 μm² per μm³ by 5 eV. The sphere's plasmon needs ε₁ near −3.5 and a small ε₂.", "From 3.38 eV to 3.85 eV, ε₁ is negative for one polarisation and positive for another. But to count as hyperbolic it has to be larger in size than ε₂ in both, and no such range is 0.05 eV wide. Within that stretch it comes nearest at 3.64 eV, where ε is −2.7 + 3.4i along b and 0.85 + 5.8i at 30° from a."]}, "run_times": {"this_property": ["r²SCAN single point with independent-particle optics (9 atoms, 300 k-points, 143 bands, k·p interpolation between the k-points): 59 s on 16 vCPUs (AMD EPYC)."]}}